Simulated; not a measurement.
{"formula": "Y2ScSb2", "space_group": "P4/mbm", "property": "magnetic ordering temperature, exchange couplings and magnons", "method": {"name": "r²SCAN linear response, with a classical Monte Carlo", "program": "The DFT code and UppASD 6.0.2"}, "notes": ["The spins are turned slightly, with all the electrons free to relax, and the energy is mapped on E = −Σ J e·e over pairs of unit vectors, so a positive J favours parallel spins.", "The Curie–Weiss temperature is much rougher than an ordering temperature, and can have the wrong sign where couplings compete.", "A coupling's neighbours are the number of such pairs that an atom of its first site has, on average.", "The values leave out spin–orbit coupling."], "caution": "Some of these results are doubtful; see the notes after them.", "structure": {"cell": {"a": 7.928, "c": 4.212}, "sites": [["Y", "4g", 0.1547, 0.6547, 0], ["Sc", "2b", 0, 0, 0.5], ["Sb", "4h", 0.3487, 0.8487, 0.5]], "relaxed_in": "r²SCAN+rVV10", "starting_structure": "a calculated one from the Alexandria database"}, "values": {"curie_temperature_K": 94, "mean_field_temperature_K": 132, "curie_weiss_temperature_K": 128, "model_keeps_the_order": true, "magnon_bandwidth_meV": 413, "mean_spins_with_what_they_induce_μB": {"Y": 0.26, "Sc": 0.39}, "chief_couplings": [{"pair": "Y–Y", "distance_Å": 3.47, "neighbours": 1, "J_meV": 15.9}, {"pair": "Y–Y", "distance_Å": 4.21, "neighbours": 2, "J_meV": 1.4}, {"pair": "Y–Y", "distance_Å": 4.24, "neighbours": 4, "J_meV": -0.5}, {"pair": "Y–Y", "distance_Å": 5.98, "neighbours": 8, "J_meV": -0.41}, {"pair": "Y–Sc", "distance_Å": 3.67, "neighbours": 4, "J_meV": 2.9}, {"pair": "Y–Sc", "distance_Å": 5.73, "neighbours": 4, "J_meV": 1.1}, {"pair": "Sc–Sc", "distance_Å": 4.21, "neighbours": 2, "J_meV": 1.4}]}, "ground_state": {"method": "r²SCAN+rVV10", "program": "dft", "energy_above_hull_meV_per_atom": 80, "magnetic_order": "ferromagnetic"}, "notes_on_the_results": {"notes": ["No d or f shell in it has a moment of over 0.25 μB, so the model takes the atoms with the largest moments for its spins. Such moments needn't act as rigid spins, so its temperatures may be far off.", "In this calculation it is a metal.", "All of one atom's couplings add up to: Y +32.6, Sc +37.2 meV. The model fades them out between 12 and 24 Å, and each sum is of the faded ones, though the chief couplings are given whole.", "In the model this order is stable against every small turn, so no spiral, canting or other order lies lower.", "Moments this small change their size as they turn, which the model leaves out, so the temperatures may be wrong by a factor of two or more.", "The magnons are from linear spin-wave theory without anisotropy, and the stiffness D of ħω = Dq² is 638 meV Å², the geometric mean of three principal values that run from 440 to 770. That is an exchange stiffness A of 1.8 pJ/m. But the long waves depend too much on distant couplings for that to be given as a value. The higher magnons would be broadened by the electrons' spin flips. The model holds these small moments at a fixed size, so its magnons may be far off.", "The response is on a k-mesh of 432 points, with a smearing of 0.1 eV.", "A metal's distant couplings converge slowly. In our test on 142 metals of up to 16 atoms, by the force theorem, a k-mesh 1.5 times as fine, with the couplings faded out by 36 Å, changed the mean-field temperature by a median 1%. It changed those stiffnesses and magnon speeds that we would give as values by a median 3%, and one in ten by over 14%, and it reversed the order's stability against small turns in 9 of the metals.", "The remaining notes are on the crystal's structure and ground state.", "DFT often gives a metal weak moments that the real one lacks, so this one's may not be real."]}, "run_times": {"this_property": ["r²SCAN single point (10 atoms, 72 k-points, spin-polarised, light settings): 21 s on 4 vCPUs (Intel Xeon).", "r²SCAN single point with exchange couplings (10 atoms, 432 k-points, spin-polarised): 13 min on 16 vCPUs (Intel Xeon).", "UppASD, classical Heisenberg Monte Carlo temperature scan with the model's ground state and spin waves (6 spins and 3,954 couplings per cell, supercells of some thousands of spins): 5.7 min on 4 vCPUs (AMD EPYC).", "Together these used 3.8 vCPU-hours."]}}